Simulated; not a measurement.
{"formula": "Ta2NbTe2S4", "space_group": "P3m1", "property": "magnetic moments under pressure", "method": {"name": "r²SCAN+rVV10, from cells of slightly less and more volume with the shape and atoms relaxed, at 0 K", "program": "dft", "known_error": "In our tests of r²SCAN on three strongly magnetic metals, the net moment's fall with pressure was within 12% of the measured one in two of them, but three times too small in YFe₂, and in 29 crystals whose d ln m/d ln V was 1 or more, another meta-GGA found no magnetic order in half, and typically differed by a factor of two in the rest."}, "notes": ["Its molecules, chains or layers are only weakly bound to one another, so the modulus, and any slope per GPa, is rough.", "The values leave out spin–orbit coupling.", "The remaining notes are on the crystal's structure and ground state.", "The magnetic orders were compared without spin–orbit coupling, which is strong on Ta, and can change which is lowest.", "r²SCAN+rVV10 can give a metal moments that are too large, or that the real one lacks, and can choose the wrong order."], "caution": "Some of these results are doubtful; see the notes after them.", "structure": {"cell": {"a": 3.387, "c": 20.253}, "sites": [["Ta", "1a", 0, 0, 0], ["Ta", "1b", "1/3", "2/3", 0.3017], ["Nb", "1a", 0, 0, 0.6373], ["Te", "1b", "1/3", "2/3", 0.5389], ["Te", "1b", "1/3", "2/3", 0.7355], ["S", "1a", 0, 0, 0.2261], ["S", "1a", 0, 0, 0.3779], ["S", "1b", "1/3", "2/3", 0.0757], ["S", "1b", "1/3", "2/3", 0.9239]], "relaxed_in": "r²SCAN+rVV10", "starting_structure": "a calculated one from the Alexandria database"}, "values": {"log_moment_slope_with_log_volume": 0.7, "hydrostatic_bulk_modulus_GPa": 35.0}, "ground_state": {"method": "r²SCAN+rVV10", "program": "dft", "energy_above_hull_meV_per_atom": 119, "magnetic_order": "ferrimagnetic", "kind_of_order_is_decided_in_this_method": false}, "notes_on_the_results": {"notes": ["With 2% less and more volume (steps of 0.02 in ln V), and the shape and atoms relaxed, in the same magnetic order, the pressure changes by +0.79 and −0.60 GPa, which is a bulk modulus of 35.0 GPa. Each 1% of volume changes a by 0.15% and c by 0.70%.", "The integral of the spin density's size, which is 0.24 μB per atom, changes by −1.61% when squeezed and by +1.20% when stretched, so d ln m/d ln V is 0.70. The net moment changes by −0.019 and +0.014 μB per formula unit.", "Its elastic constants didn't settle whether the structure is mechanically stable, and these results are for it with its symmetry kept.", "The remaining notes are on the crystal's structure and ground state.", "The magnetic order is undecided, since the lowest states are too close to rank with confidence."]}, "run_times": {"this_property": ["r²SCAN+rVV10 relaxation in a fixed cell, 5 runs (9 atoms, 450 k-points, spin-polarised): from 29 s (1 step) to 75 s (5 steps) on 16 vCPUs (Intel Xeon), summing to 4.4 min."]}}